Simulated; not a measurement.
{"formula": "RbAgTe", "space_group": "P6_3/mmc", "property": "phonon spectrum", "method": {"name": "harmonic phonons by finite displacements in r²SCAN+rVV10", "program": "The DFT code for the forces and phonopy 4.13 for the interpolation, with our own scripts for the force constants and sums", "known_error": "In our tests of r²SCAN on insulators without moments, the highest optical frequency at Γ, without any longitudinal shift, was typically 1.3% from the measured one (91 crystals) and the entropy at 298 K 1.2% (62), with nine in ten within about 6 and 4%, but one soft polar mode was 30% too low."}, "notes": ["The force constants are from frozen waves at 4 distinct wavevectors, on a superlattice that is at least 9 Å across.", "The LO–TO splitting is from Born charges and ε∞ found by perturbation theory with r²SCAN.", "The optical frequencies at Γ are without the shift of the longitudinal modes.", "On a superlattice under 10 Å across the displacements may be off by 5% or more, since it has few of the long waves on which they rest.", "The sums over the modes are given whether or not the crystal survives to each temperature, and leave out anharmonicity and thermal expansion.", "An instability between the calculated wavevectors could be missed, as could a weak one to a uniform strain.", "The Debye temperature is that of a Debye spectrum with the same mean frequency, and can lie far from the usual one, which rests on the sound waves.", "The dispersion's lines are in the reciprocal axes of the conventional cell, and run from Γ up to the wave that doubles the primitive cell. A point with * is interpolated, which is least sure for the lowest branches, and can make a real mode imaginary. At ζ = 0 the longitudinal modes have their shift for that direction. On a superlattice under 10 Å across, a low mode with * can be off by half or more, as one was in our test of HfVGe.", "The values leave out spin–orbit coupling.", "The remaining notes are on the crystal's structure and ground state.", "r²SCAN+rVV10 puts Cu's and Ag's filled d levels too high, so such a compound's gap is typically 0.6 to 1.1 eV too narrow, and can close.", "With spin–orbit coupling a gap in r²SCAN+rVV10 is usually too narrow, so it needn't be nearer the real one than the gap without."], "values": {"has_imaginary_modes": false, "highest_frequency_cm-1": 156, "optical_frequencies_at_gamma_cm-1": [40, 40, 49, 60, 64, 64, 72, 74, 74, 95, 102, 137, 137, 137, 137], "highest_longitudinal_frequency_at_gamma_cm-1": 154, "frequencies_at_zone_boundary_cm-1": {"A": [26, 26, 26, 26, 35, 35, 64, 64, 71, 71, 71, 71, 110, 110, 137, 137, 137, 137], "M": [31, 44, 45, 56, 60, 61, 65, 67, 78, 79, 83, 89, 100, 104, 138, 141, 148, 149], "L": [44, 44, 44, 44, 60, 60, 66, 66, 81, 81, 84, 84, 102, 102, 140, 140, 148, 148]}, "dispersion_cm-1": {"(ζ, 0, 0)": {"ζ = 0": [0, 0, 0, 40, 40, 49, 60, 64, 64, 72, 75, 78, 95, 102, 137, 137, 137, 154], "ζ = 1/8*": [17, 17, 35, 41, 47, 50, 60, 65, 68, 71, 73, 78, 94, 98, 139, 139, 141, 152], "ζ = 1/4*": [31, 33, 41, 43, 60, 65, 66, 66, 68, 70, 78, 79, 90, 95, 142, 143, 144, 149], "ζ = 3/8*": [34, 41, 44, 48, 60, 64, 67, 67, 76, 77, 84, 87, 93, 98, 141, 144, 146, 147], "ζ = 1/2": [31, 44, 45, 56, 60, 61, 65, 67, 78, 79, 83, 89, 100, 104, 138, 141, 148, 149]}, "(ζ, ζ, 0)": {"ζ = 0": [0, 0, 0, 40, 40, 49, 60, 64, 64, 72, 75, 78, 95, 102, 137, 137, 137, 154], "ζ = 1/6*": [38, 39, 39, 47, 57, 65, 68, 70, 70, 74, 77, 80, 89, 94, 142, 143, 146, 148], "ζ = 1/4*": [36, 47, 52, 55, 56, 64, 69, 75, 77, 78, 83, 85, 98, 98, 135, 136, 151, 153], "ζ = 1/3*": [40, 40, 57, 59, 62, 62, 72, 72, 80, 80, 83, 83, 105, 105, 129, 129, 153, 156], "ζ = 1/2": [31, 44, 45, 56, 60, 61, 65, 67, 78, 79, 83, 89, 100, 104, 138, 141, 148, 149]}, "(0, 0, ζ)": {"ζ = 0": [0, 0, 0, 40, 40, 49, 62, 64, 64, 72, 75, 75, 102, 115, 137, 137, 137, 137], "ζ = 1/8*": [7, 7, 9, 39, 39, 48, 62, 65, 65, 71, 74, 74, 102, 115, 137, 137, 137, 137], "ζ = 1/4*": [13, 13, 19, 36, 36, 46, 62, 67, 67, 69, 74, 74, 104, 114, 137, 137, 137, 137], "ζ = 3/8*": [20, 20, 27, 31, 31, 41, 63, 66, 69, 69, 72, 72, 107, 112, 137, 137, 137, 137], "ζ = 1/2": [26, 26, 26, 26, 35, 35, 64, 64, 71, 71, 71, 71, 110, 110, 137, 137, 137, 137]}}, "density_of_states": {"bin_width_cm-1": 10, "percent_of_modes": [0, 0, 1, 7, 11, 9, 14, 16, 9, 7, 3, 0, 0, 6, 13, 4]}, "mean_frequency_cm-1": 83, "mean_frequency_by_element_cm-1": {"Rb": 74, "Ag": 82, "Te": 94}, "debye_temperature_of_the_mean_frequency_K": 160, "widest_gap_cm-1": 14, "branch_groups": [{"branches": 14, "range_cm-1": [0, 115], "kinetic_energy_percent": {"Rb": 42, "Ag": 33, "Te": 24}}, {"branches": 4, "range_cm-1": [129, 156], "kinetic_energy_percent": {"Te": 64, "Ag": 34}}], "zero_point_energy_meV_per_atom": 15.5, "vibrational_free_energy_meV_per_atom": {"50 K": 13, "100 K": 4, "200 K": -31, "298 K": -77, "600 K": -265, "1000 K": -574}, "vibrational_entropy_J_per_K_mol_atoms": {"50 K": 11.2, "100 K": 24.6, "200 K": 40.6, "298 K": 50.3, "600 K": 67.6, "1000 K": 80.3}, "isochoric_heat_capacity_J_per_K_mol_atoms": {"50 K": 15.9, "100 K": 21.8, "200 K": 24.1, "298 K": 24.5, "600 K": 24.8, "1000 K": 24.9}, "isochoric_specific_heat_at_298_K_J_per_g_K": 0.229, "mean_on_site_force_constant_N_per_m": {"Rb": 29, "Ag": 53, "Te": 81}, "rms_displacement_along_one_axis_at_298_K_Å": {"Rb": 0.144, "Ag": 0.141, "Te": 0.129}, "rms_displacement_along_one_axis_at_0_K_Å": {"Rb": 0.054, "Ag": 0.049, "Te": 0.044}, "rms_displacement_by_axis_at_298_K_Å": {"Rb": {"c": 0.134, "perpendicular to c": 0.149}, "Ag": {"c": 0.163, "perpendicular to c": 0.128}, "Te": {"c": 0.162, "perpendicular to c": 0.109}}}, "structure": {"cell": {"a": 4.796, "c": 10.058}, "sites": [["Rb", "2a", 0, 0, 0], ["Ag", "2c", "1/3", "2/3", 0.25], ["Te", "2d", "1/3", "2/3", 0.75]], "relaxed_in": "r²SCAN+rVV10", "starting_structure": "a calculated one from the Open Quantum Materials Database"}, "ground_state": {"method": "r²SCAN+rVV10", "program": "dft", "energy_above_hull_meV_per_atom": 0, "magnetic_order": "none"}, "notes_on_the_results": {"notes": ["The zone's boundary is listed only where a wave doubles the cell. The softest mode there has 42% of its kinetic energy on Te, 38% on Ag and 20% on Rb, and moves the atoms mostly perpendicular to c."]}, "run_times": {"this_property": ["r²SCAN+rVV10 single point (6 atoms, 400 k-points): 31 s on 4 vCPUs (Intel Xeon).", "r²SCAN+rVV10 single point, 15 runs: from 21 s (6 atoms, 400 k-points) to 60 s (12 atoms, 200 k-points) on 16 vCPUs (Intel Xeon), summing to 9.8 min.", "r²SCAN DFPT permittivity and Born charges with their ground state (6 atoms, 147 k-points, 324-point k-mesh for the density and further k-points of its own for the field's response): 4.7 min on 4 vCPUs (Intel Xeon).", "phonopy, phonon spectrum and thermal properties from given force constants (6 atoms): 2 s on 4 vCPUs (AMD EPYC).", "phonopy, phonon density of states from given force constants (6 atoms): 3 s on 4 vCPUs (AMD EPYC).", "phonopy, phonon dispersion from given force constants (6 atoms): 3 s on 4 vCPUs (AMD EPYC).", "Together these used 3.0 vCPU-hours."]}}